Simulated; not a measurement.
{"formula": "CaPdPt2Si2", "space_group": "P-3m1", "property": "electric field gradients and quadrupole couplings", "method": {"name": "r²SCAN", "program": "our DFT code", "known_error": "These runs use's own PAW data, which differ from the ground state's."}, "notes": ["The gradients are for atoms at rest. Vzz is the tensor's principal value of largest size. A coupling is the size of eQVzz/h, for the isotope's tabulated quadrupole moment Q (Stone, IAEA, INDC(NDS)-0833, 2021).", "Spin–orbit coupling is left out, which can move the gradients at and beside Pt. In our tests it moved some heavy elements' by next to nothing, and Bi's in Bi₂Se₃ by over half.", "We haven't compared a gradient at Pt with measurement, so the known error doesn't cover it."], "caution": "Some of these results are doubtful; see the notes after them.", "structure": {"cell": {"a": 4.161, "c": 6.968}, "sites": [["Ca", "1a", 0, 0, 0], ["Pd", "1b", 0, 0, 0.5], ["Pt", "2d", "1/3", "2/3", 0.3047], ["Si", "2d", "1/3", "2/3", 0.6841]], "relaxed_in": "r²SCAN", "starting_structure": "a calculated one from the Alexandria database"}, "values": {"sites": {"Ca": {"Vzz_1e21_V_per_m2": -0.73, "asymmetry": 0.0, "isotope": "43Ca", "quadrupole_coupling_size_MHz": 0.723, "highest_NQR_line_MHz": 0.155}, "Pd": {"Vzz_1e21_V_per_m2": 2.47, "asymmetry": 0.0, "isotope": "105Pd", "quadrupole_coupling_size_MHz": 39.4, "highest_NQR_line_MHz": 11.8}, "Pt": {"Vzz_1e21_V_per_m2": 8.33, "asymmetry": 0.0, "Vzz_axis": "along c (towards a neighbouring Si)"}, "Si": {"Vzz_1e21_V_per_m2": 4.43, "asymmetry": 0.0}}}, "ground_state": {"method": "r²SCAN", "program": "our DFT code", "energy_above_hull_meV_per_atom": 39, "magnetic_order": "none"}, "notes_on_the_results": {"notes": ["By Löwdin's projections in our DFT code, Pt's d orbitals hold 8.98 electrons, and dxy + dx²−y² − (dxz + dyz)/2 − dz² is −0.12, with z along the axis of Vzz. These counts move charge from anions to cations, so they compare only between sites with like neighbours, and to about 0.03 electron. A positive imbalance makes Vzz more positive, but uneven p orbitals, which aren't counted, often outweigh it.", "The gradient at Pd and Pt is what is left of large parts that cancel. In our repeats of gradients over 0.3 × 10²¹ V/m² that passed our other checks, our DFT code's and VASP's sizes differed by over a quarter at 3 of 36 sites of Pd.", "At Ca, Pd and Si, a coarser mesh of k-points may change the gradient by up to a quarter, or by 0.04 × 10²¹ V/m² where it is small."]}, "run_times": {"this_property": ["Our DFT code, r²SCAN single point with electric field gradients (6 atoms, 4,500 k-points): 92 s on 4 vCPUs (Intel Xeon).", "Our DFT code, r²SCAN single point with electric field gradients on a coarser k-mesh as a check (6 atoms, 2,025 k-points): 63 s on 4 vCPUs (Intel Xeon).", "Our DFT code, r²SCAN single point (6 atoms, 972 k-points): 18 s on 4 vCPUs (AMD EPYC).", "Together these used 12 vCPU-minutes."]}}